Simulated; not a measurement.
{"formula": "Bi2(SO4)3", "space_group": "C2/c", "property": "Bader charges", "method": {"name": "r²SCAN, with Bader's analysis of the density", "program": "our DFT code", "known_error": "In our tests on over 100 crystals, our DFT code's and VASP's mean charges of an element differed by 0.01 e in the median, and by about 0.3 e at most, in perchlorates, where our DFT code's match a calculation with all the electrons."}, "notes": ["A Bader charge is not an oxidation state: in a salt it's usually smaller, and in an alloy it also counts how the atoms share the space.", "Our own script averages the atoms' charges, and gives any maximum of the density on a bond between two like atoms of a non-metal or metalloid to those atoms.", "The values leave out spin–orbit coupling.", "The remaining notes are on the crystal's structure and ground state.", "With spin–orbit coupling a gap in r²SCAN is usually too narrow, so it needn't be nearer the real one than the gap without."], "caution": "The crystal's structure or ground state is in some doubt; see the notes after the results.", "values": {"mean_charges_e": {"Bi": 2.23, "S": 4.08, "O": -1.39}, "mean_basin_volumes_Å3": {"Bi": 16.5, "S": 3.5, "O": 15.1}}, "structure": {"cell": {"a": 17.426, "b": 6.807, "c": 8.354, "beta": 101.53}, "sites": [["Bi", "8f", 0.1498, 0.1051, 0.0527], ["S", "4e", 0, 0.9295, 0.25], ["S", "8f", 0.189, 0.4088, 0.6937], ["O", "8f", 0.0214, 0.1906, 0.8993], ["O", "8f", 0.0693, 0.0559, 0.2439], ["O", "8f", 0.1425, 0.409, 0.166], ["O", "8f", 0.1517, 0.2544, 0.5847], ["O", "8f", 0.1982, 0.3522, 0.8698], ["O", "8f", 0.2285, 0.056, 0.3261]], "relaxed_in": "r²SCAN", "starting_structure": "a calculated one from the Materials Project"}, "ground_state": {"method": "r²SCAN", "program": "our DFT code", "energy_above_hull_meV_per_atom": 0, "magnetic_order": "none"}, "notes_on_the_results": {"notes": ["The basins leave out 7% of the cell, where the density is under 0.001 electrons per bohr³.", "The remaining notes are on the crystal's structure and ground state.", "Learned potentials relaxed some other structures of this formula and put them higher, and DFT didn't calculate them, so one may still be lower.", "Without spin–orbit coupling, a wide gap in r²SCAN of an oxide of Bi is typically within about 10% of the measured edge of absorption."]}, "run_times": {"this_property": ["Our DFT code, r²SCAN single point with Bader charges (34 atoms, 100 k-points): 27 s on 16 vCPUs (AMD EPYC)."]}}